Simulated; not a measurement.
{"formula": "FeV2Se4", "space_group": "Cm", "property": "lattice thermal conductivity", "of": {"temperature_K": 300}, "method": {"name": "the phonons' Boltzmann equation with three-phonon, four-phonon and isotope scattering but none by spins, and wave-like tunnelling between branches, on forces from r²SCAN", "program": "The DFT code, phono3py 4.13 and FourPhonon 1.3, with our own scripts for the force constants", "known_error": "In our test of r²SCAN near 300 K on 44 crystals that are bonded in three dimensions, it lay typically 13% above single crystals' measured values and 50% above polycrystals', and one in ten was off by a factor of 2. None of those was a metal or a magnet, or held hydrogen."}, "notes": ["The crystal is taken as perfectly ordered, and any mixing of its elements on one kind of site, as in a solid solution, would usually lower the conductivity, and greatly if their masses differ widely.", "The conductivity is a mean over directions, for the perfect lattice as it is at 0 K, whether or not that survives to this temperature.", "The force constants were fitted to the forces in 206 randomly displaced supercells, without the long-range forces of Born charges, for which the crystal's gap in r²SCAN is too narrow.", "The forces are those of the ferrimagnetic state that was calculated, at 0 K. Heat that the spins carry is left out, and so is their scattering of phonons. That scattering would lower the lattice's part, above all where the spins are disordered. In our test at 300 K, MnF₂, MnO and MnTe, and NiO and Fe₂O₃ with a U, came out at 0.7 to 1.4 times their measured conductivities, but Cr₂O₃ at 3.4 times.", "The strongest bonds set the cubic forces' share, which says little of a loosely held atom.", "The carriers' medians are weighted by the heat that each mode carries, and that of the free path needn't be the product of the other two. These medians follow whichever modes still carry the heat, so more scattering can raise them.", "Branches are counted from the lowest at each wavevector.", "The phonons' mesh has 1,530 wavevectors, and a listed mode's share of the heat is that of all its equivalent wavevectors together. The modes nearest Γ also stand for the longer waves that the mesh misses, so their shares, and those of the lowest frequencies, depend on the mesh.", "Tunnelling between branches is in the conductivity, and is left out of the shares of the heat and of the medians.", "An element's sites are numbered in the order in which the structure lists them.", "The heat capacity and the diffusivity too are the vibrations' alone.", "Wavevectors q are in the reciprocal axes of the conventional cell.", "The remaining notes are on the crystal's structure and ground state.", "r²SCAN's large moments can open a gap in a chalcogenide or pnictide of Fe, Co or Ni that is really a metal, as FeSe is, though a real gap may also be over twice as wide.", "r²SCAN can choose the wrong magnetic order, or give one to a crystal that really has none."], "structure": {"cell": {"a": 13.192, "b": 3.611, "c": 6.336, "beta": 116.96}, "sites": [["Fe", "2a", 0, 0, 0], ["V", "2a", 0.2584, 0, 0.3253], ["V", "2a", 0.516, 0, 0.6212], ["Se", "2a", 0.1473, 0, 0.8687], ["Se", "2a", 0.3701, 0, 0.7665], ["Se", "2a", 0.6212, 0, 0.3417], ["Se", "2a", 0.8952, 0, 0.3003]], "relaxed_in": "r²SCAN", "starting_structure": "a calculated one from the Materials Project"}, "values": {"conductivity_W_per_m_K": 2.9, "conductivity_by_axis_W_per_m_K": {"a": 2.4, "b": 3.5, "c": 2.3}, "principal_conductivities_W_per_m_K": [2.2, 2.8, 3.5], "isotopically_pure_conductivity_W_per_m_K": 2.9, "conductivity_in_100_nm_grains_W_per_m_K": 2.1, "conductivity_by_axis_within_one_100_nm_grain_W_per_m_K": {"a": 1.7, "b": 2.8, "c": 1.6}, "frequency_below_which_heat_is_carried_in_100_nm_grains_cm-1": {"50%": 63, "90%": 151}, "percent_of_heat_by_the_lowest_three_branches_in_100_nm_grains": 70, "lattice_thermal_diffusivity_mm2_per_s": 1.4, "isochoric_heat_capacity_MJ_per_m3_K": 2.03, "heat_carriers": {"median_free_path_nm": 22, "median_speed_km_per_s": 2.4, "median_lifetime_ps": 8.3, "percent_of_heat_capacity_that_carries_half_the_heat": 1.0}, "frequency_below_which_heat_is_carried_cm-1": {"50%": 53, "90%": 130}, "percent_of_heat_by_frequency_cm-1": {"0 to 20": 7, "20 to 40": 30, "40 to 60": 23, "60 to 80": 15, "80 to 100": 8, "100 to 120": 6, "120 to 140": 3, "140 to 160": 2, "160 to 180": 2, "over 180": 4}, "percent_of_heat_by_branch": {"1": 24, "2": 26, "3": 28, "4": 4, "5": 3, "6": 3, "7 to 21": 12}, "modes_that_carry_the_most_heat": [{"branch": 3, "at": "q = (1/5, 0, 0)", "equivalent_wavevectors": 2, "frequency_cm-1": 27, "speed_km_per_s": 4.7, "lifetime_ps": 63, "percent_of_heat": 3.6}, {"branch": 3, "at": "q = (0, 0, 1/9)", "equivalent_wavevectors": 2, "frequency_cm-1": 32, "speed_km_per_s": 4.8, "lifetime_ps": 43, "percent_of_heat": 2.9}, {"branch": 3, "at": "q = (0, 1/17, 0)", "equivalent_wavevectors": 2, "frequency_cm-1": 26, "speed_km_per_s": 4.5, "lifetime_ps": 42, "percent_of_heat": 2.3}, {"branch": 3, "at": "q = (1/5, 1/17, −1/9)", "equivalent_wavevectors": 4, "frequency_cm-1": 37, "speed_km_per_s": 4.2, "lifetime_ps": 22, "percent_of_heat": 1.9}, {"branch": 2, "at": "q = (1/5, 0, −1/9)", "equivalent_wavevectors": 2, "frequency_cm-1": 18, "speed_km_per_s": 2.8, "lifetime_ps": 79, "percent_of_heat": 1.8}, {"branch": 2, "at": "q = (1/5, 1/17, 0)", "equivalent_wavevectors": 4, "frequency_cm-1": 21, "speed_km_per_s": 2.6, "lifetime_ps": 46, "percent_of_heat": 1.4}, {"branch": 3, "at": "q = (1/5, 1/17, 0)", "equivalent_wavevectors": 4, "frequency_cm-1": 38, "speed_km_per_s": 4.6, "lifetime_ps": 14, "percent_of_heat": 1.3}, {"branch": 3, "at": "q = (0, 1/17, 1/9)", "equivalent_wavevectors": 4, "frequency_cm-1": 40, "speed_km_per_s": 4.5, "lifetime_ps": 13, "percent_of_heat": 1.3}], "heat_capacity_weighted_anharmonic_linewidth_percent_of_frequency": 1.7, "cubic_forces_at_classical_thermal_displacements_percent_of_harmonic": 18, "four_phonon_percent_of_heat_carrying_phonons_scattering": 7, "tunnelling_percent_of_conductivity": 5}, "ground_state": {"method": "r²SCAN", "program": "dft", "energy_above_hull_meV_per_atom": 25, "magnetic_order": "ferrimagnetic"}, "notes_on_the_results": {"notes": ["The direction of the lowest principal value lies 28° from c.", "The conductivity would be 8% higher without four-phonon scattering, and 1% lower in the relaxation-time approximation.", "Our own correction for the longest sound waves, which phono3py's mesh samples poorly, gives 11% of the conductivity.", "The grains' walls are taken to scatter every phonon. The conductivity in grains includes 0.14 W/(m K) of tunnelling, which was calculated again with the walls' scattering added to the modes' widths. The values by axis within one grain include tunnelling.", "Tunnelling isn't calculated again for the mean values without four-phonon scattering and with one isotope of each element, but is held at 0.13 W/(m K).", "By the fitted force constants, the lowest optical mode at Γ is 73 cm⁻¹, moving the atoms mostly along b, with 51% of its kinetic energy on Se (32% on Se2 and 11% on Se1), 38% on Fe and 11% on V; and the lowest mode of the waves that double the cell, at the zone-boundary point q = (1, 0, 0), is 51 cm⁻¹, moving the atoms mostly along b, with 54% of its kinetic energy on Se (44% on Se2) and 41% on Fe. A mode can be low because its atoms are heavy, so these shares needn't show which atom is held most loosely.", "A separate calculation of its harmonic spectrum, by frozen waves, found no imaginary mode at its own wavevectors."]}, "run_times": {"this_property": ["Drawing of randomly displaced supercells: 2 s on 4 vCPUs (AMD EPYC).", "r²SCAN single point, 210 runs (spin-polarised): from 16 s (21 atoms, 36 k-points) to 94 s (35 atoms, 60 k-points) on 16 vCPUs (AMD EPYC), summing to 2.6 h.", "phono3py and FourPhonon, phonon Boltzmann transport with three-phonon scattering and randomly sampled four-phonon processes, after a fit of force constants to given forces (7 atoms, 1,530 three-phonon q-points): 6.0 min on 16 vCPUs (AMD EPYC).", "Together these used 44 vCPU-hours."]}}